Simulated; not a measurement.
{"formula": "BaRuRhGe2", "space_group": "I-4m2", "property": "optical response and colour of a metal", "method": {"name": "r²SCAN", "program": "dft", "known_error": "In our tests on 21 metals, its reflectance near 633 nm missed the measured one by 4 percentage points in the median, but by 19 to 28 in copper, TiN and AuAl₂, and in an earlier test by 38 in VN."}, "notes": ["The spectrum is that of independent particles, without local fields or spin–orbit coupling. The free electrons' damping isn't calculated, but taken as 0.1 eV. The transitions between bands are smeared by 0.1 eV, and their lifetimes, which would smooth peaks and dips, are left out.", "A reflectance is a flat surface's at normal incidence, and the colour is that of its mirror reflection in daylight. They and ε are means over polarisations. The film is free-standing and has that mean ε, and the sunlight is AM1.5G. The sphere is far smaller than the wavelength, and a value for a range is a mean over photon energy. The dip is the lowest clear local minimum from 390 to 750 nm, and its place is only rough.", "The lowest plasmon is taken as the first energy at which ε₁ rises through zero with an ε₂ under 2, or under 5 if that zero is sharp. The strongest peak of energy loss can lie far higher. Over 8 eV ε₁ often grazes zero, so the plasmon can be many eV wide, and another zero could have counted. Its energy hasn't been tested against measurement."], "structure": {"cell": {"a": 4.291, "c": 11.485}, "sites": [["Ba", "2a", 0, 0, 0], ["Ru", "2c", 0, 0.5, 0.25], ["Rh", "2d", 0, 0.5, 0.75], ["Ge", "4e", 0, 0, 0.349]], "relaxed_in": "r²SCAN", "starting_structure": "a calculated one from the Alexandria database"}, "values": {"unscreened_plasma_energy_of_free_electrons_eV": 3.49, "least_unscreened_plasma_energy_over_polarisations_eV": 3.01, "polarisation_of_plasmon_and_onset": "along c", "lowest_plasmon_eV": 12.35, "interband_onset_eV": null, "reflectance_percent": {"450 nm": 40, "550 nm": 44, "633 nm": 43, "650 nm": 43}, "permittivity_at_633_nm": {"ε1": 4.9, "ε2": 14}, "dip_in_reflectance": {"wavelength_nm": 460, "reflectance_percent": 40}, "interband_ε2": {"0.5 eV": 9.8, "0.75 eV": 9.9, "1 eV": 13, "1.25 eV": 19, "1.5 eV": 21, "2 eV": 14, "3 eV": 13, "5 eV": 5.5}, "colour_CIELAB": {"L*": 72, "a*": -1, "b*": 2, "C*": 2}, "sunlight_absorbed_by_an_opaque_piece_percent": 53, "daylight_through_a_10_nm_film_percent": 31, "width_of_hyperbolic_range_eV": 0.0, "absorption_of_a_small_sphere_in_water_um2_per_um3": {"400 to 700 nm": 16, "700 to 1350 nm": 7.0}, "mean_interband_ε2_from_800_to_2500_nm": 15}, "ground_state": {"method": "r²SCAN", "program": "dft", "energy_above_hull_meV_per_atom": 0, "magnetic_order": "none"}, "notes_on_the_results": {"notes": ["The free electrons' plasma energy is 3.49 eV (3.0 across c and 4.3 along c). The plasmon is given for light polarised along c, where the crystal conducts best. That polarisation's ε₁ first rises through zero at 1.06 eV, but with an ε₂ of 9.1 that is too damped to count as a plasmon. The lowest zero that is sharp, or has little loss, is the plasmon at 12.35 eV.", "Up to 8 eV, the mean ε₂ of the transitions between bands has a local peak of 23 at 1.4 eV. For light polarised along c, the ε₂ of the transitions between bands is already over 1 at 0.3 eV, the lowest energy that is looked at, so no onset is given. A clear window, in which it stays under 1 just above the plasmon, is looked for only where the plasmon lies under 5 eV.", "At 633 nm, by axis, ε is 6.2 + 17i across c and 2.3 + 8.1i along c. Depending on the polarisation, it reflects 47% across c and 34% along c, a contrast of 13 points.", "Between 0.5 and 5 eV, a small sphere of it in water absorbs with its most prominent peak at 4.80 eV, where its cross-section for each volume is 63 μm² per μm³ and ε is −0.61 + 4.8i for the polarisation that absorbs most. The sphere's plasmon needs ε₁ near −3.5 and a small ε₂.", "From 3.47 eV to 4.96 eV, ε₁ is negative for one polarisation and positive for another, and that is the widest of several such stretches. But to count as hyperbolic it has to be larger in size than ε₂ in both, and no such range is 0.05 eV wide. Within that stretch it comes nearest at 4.40 eV, where ε is −1.5 + 6.5i across c and 3.1 + 6.1i along c."]}, "run_times": {"this_property": ["r²SCAN single point with independent-particle optics (5 atoms, 576 k-points, 46 empty bands): 4.6 min on 4 vCPUs (AMD EPYC)."]}}